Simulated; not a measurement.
{"formula": "Cs2Co3FeF12", "space_group": "R-3m", "property": "a calculation that gave no result", "of": {"calculation": "a sum over the Fermi surface"}, "method": {"name": "a sum over the Fermi surface, for the crystal as relaxed in r²SCAN+U (U = 2.3 eV on Co and 2.5 eV on Fe)", "program": "dft"}, "notes": ["The remaining notes are on the crystal's structure and ground state.", "r²SCAN+U can choose the wrong magnetic order, or give one to a crystal that really has none."], "caution": "The crystal's structure or ground state is in some doubt; see the notes after the results.", "structure": {"cell": {"a": 7.312, "c": 18.201}, "sites": [["Cs", "6c", 0, 0, 0.378], ["Co", "9d", 0.5, 0, 0.5], ["Fe", "3a", 0, 0, 0], ["F", "18h", 0.1264, 0.8736, 0.9405], ["F", "18h", 0.1293, 0.8707, 0.191]], "relaxed_in": "r²SCAN+U (U = 2.3 eV on Co and 2.5 eV on Fe)", "starting_structure": "a guess, made by putting other elements into another crystal's structure, and relaxing or resizing it with learned potentials"}, "ground_state": {"method": "r²SCAN+U", "program": "dft", "energy_above_hull_meV_per_atom": 1, "magnetic_order": "ferrimagnetic"}, "notes_on_the_results": {"notes": ["The sums over the Fermi surface didn't settle. Its pockets are too small for the densest k-meshes that were used.", "The remaining notes are on the crystal's structure and ground state.", "The ground state's Fermi level lies about 0.3 eV below a gap of about 1.6 eV, with 1 hole between them for every 18 atoms.", "The crystal comes out as a metal with its U, which suits insulators: a U favours moments, and an order of charges or orbitals that would open a gap can be missed."]}, "run_times": {"this_calculation": ["r²SCAN+U single point with band energies, 44 runs (18 atoms, 7×7×7 k-mesh, spin-polarised): from 19 s (bands at 85 k-points) to 2.2 min (bands at 469 k-points) on 16 vCPUs, summing to 50 min.", "BoltzTraP2, band interpolation and Boltzmann transport, 5 runs (18 atoms, 3 bands): from 2 s (231 irreducible k-points) to 15 s (1,469 irreducible k-points) on 4 vCPUs (AMD EPYC), summing to 27 s.", "BoltzTraP2, band interpolation and Boltzmann transport, 2 runs (18 atoms, 3 bands): 72 s (4,237 irreducible k-points) and 8.4 min (11,726 irreducible k-points) on 32 vCPUs.", "Together these used 18 vCPU-hours."]}}